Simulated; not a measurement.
{"material": "amorphous Al₀.₈P₀.₂O₁.₇ on Ge₇Sn", "family": "amorphous insulators on silicon, germanium and other cubic channels", "design": {"channel": "Ge7Sn", "host": "Al", "guest": "P", "share": 0.2, "nitrogen": 0}, "what": "one periodic stack of amorphous Al₀.₈P₀.₂O₁.₇ and Ge₇Sn(001), with two interfaces", "formula": "Al45Sn12Ge76O111P11", "method": "A stack is periodic, with two abrupt interfaces on Ge₇Sn(001), and has no native oxide, interlayer, hydrogen or fixed charge. The insulator has just enough extra anions to take the electrons of the faces' cut bonds. The channel is an unstrained, ordered cell of eight atoms, and not a random alloy. The insulator was melted and quenched between the faces by the learned potential PET-MAD, with every mass set to 25 u, under restraints that keep the channel whole, its back bonds free of anions, the anions apart and the film unpolarised. Then r²SCAN relaxed it for up to about eight steps at one k-point, with the channel's inner planes held, and lined up the two sides by the potentials at their atoms. The insulator's edges are medians over 6 cells of the glass alone, which PET-MAD quenched and r²SCAN relaxed. They are from PBE0 with 1/ε∞ of exact exchange, in one snapshot of PET-MAD's zero-point and 300 K vibrations. The channel's edges are HSE06's at r²SCAN's lattice, with the valence edge raised as spin–orbit coupling raises r²SCAN's. The code is our DFT code, but for the channel's lattice and spin–orbit shift and the glass's ε∞, which are VASP's.", "check_against_measurements": {"summary": "This method failed its check, against internal photoemission from one group on 12 channels and photoemission from seven groups on silicon. Between channels, a change in the insulator's conduction edge over the channel's valence edge was 0.68 eV off (root mean square), where 0.5 was allowed and predicting no change gives 0.70. A change of insulator was 0.69 eV off for electrons, against 0.64, and 0.87 for holes, against 0.92. Without silica, both were about twice as far off as predicting no change. Against internal photoemission, the conduction edges of insulators other than silica lay 0.5 eV too low on silicon, on average, and 0.5 eV too high on germanium. Barriers for holes were 0.7 eV too high on average, and Al₂O₃'s and HfO₂'s on silicon 0.9 to 2.3 eV too high. Nine of the alloy channels weren't compared, SiGe among them. The channel's gap, which the barrier for electrons subtracts, is unchecked, as are the density, the permittivity and the bonds.", "properties": {}}, "caveats": ["The potential feels no long-range field, and it sets where the ions near the interface end up, and so the interface's dipole. Melting eight pairs again in r²SCAN moved their mean barriers by up to 0.7 eV, and the standard errors leave that out.", "A stack has a gap if r²SCAN gives it over 0.3 eV at its one k-point. The others are averaged in, and the mean is unsound if they are the majority.", "By our own rule, a cell is partly crystallised if its cations' strongest Bragg peak is over half a perfect crystal's. Glassy ones have 0.15 to 0.4 of it, and some lie between.", "The hybrid's gaps of these glasses can miss those of real films by about 2 eV either way. Silica's is 9.9 eV against a measured 8.9 (Afanas'ev and Stesmans, 2000)."], "caution": "Some of these results are doubtful; see the notes after them.", "against_photoemission": "This very pair wasn't compared. In the check's Al₂O₃ on Ge₇Sn, the insulator's conduction edge over the channel's valence edge is within 0.1 eV of one group's measured value, and the barrier for holes is 0.97 eV above what follows from that group's gap of the insulator. This design may miss by another amount.", "this_stack": {"electron_barrier_ev": 4.084, "hole_barrier_ev": 4.014, "r2scan_gap_at_one_k_point_ev": 0.607}, "mean_of_all_stacks": {"electron_barrier_ev": 3.689, "hole_barrier_ev": 4.407, "percent_with_a_gap": 80.0}, "partly_crystallised": false, "strongest_bragg_peak_of_the_cations": 0.202, "mean_atom_of_the_channel_faces": {"bonds_to_insulator_anions": 2.0, "bonds_to_insulator_cations": 0.0, "bonds_along_the_face": 0.0, "share_with_under_four_bonds": 0.0}, "largest_force_left_ev_angstrom": 0.101, "quench_ps": 13.8, "structure_from_learned_potential": {"lattice_angstrom": [[11.592, 0.0, 0.0], [0.0, 11.592, 0.0], [0.0, 0.0, 32.679]], "sites_fractional": [["Ge", 0.046, 0.0246, 0.4469], ["Ge", 0.2217, 0.2565, 0.4471], ["Ge", 0.9779, 0.4587, 0.4449], ["Ge", 0.2395, 0.7111, 0.4498], ["Ge", 0.5497, 0.0432, 0.4436], ["Ge", 0.7607, 0.2498, 0.435], ["Ge", 0.5202, 0.4761, 0.4534], ["Ge", 0.7665, 0.7839, 0.4561], ["Ge", 0.1162, 0.3706, 0.3962], ["Sn", 0.3825, 0.1465, 0.4046], ["Ge", 0.1453, 0.8713, 0.406], ["Sn", 0.3835, 0.6037, 0.4025], ["Ge", 0.6402, 0.3864, 0.3984], ["Sn", 0.8891, 0.1047, 0.3964], ["Ge", 0.6327, 0.8758, 0.4033], ["Sn", 0.8873, 0.641, 0.4078], ["Ge", 0.0002, 0.2497, 0.352], ["Ge", 0.2573, 0.0016, 0.3586], ["Ge", 0.0151, 0.7617, 0.3571], ["Ge", 0.2447, 0.4931, 0.3544], ["Ge", 0.5098, 0.2644, 0.355], ["Ge", 0.7436, 0.9894, 0.3536], ["Ge", 0.5034, 0.7524, 0.3579], ["Ge", 0.7594, 0.5129, 0.3562], ["Ge", 0.125, 0.125, 0.3119], ["Ge", 0.375, 0.375, 0.3119], ["Ge", 0.125, 0.625, 0.3119], ["Ge", 0.375, 0.875, 0.3119], ["Ge", 0.625, 0.125, 0.3119], ["Ge", 0.875, 0.375, 0.3119], ["Ge", 0.625, 0.625, 0.3119], ["Ge", 0.875, 0.875, 0.3119], ["Ge", 0.0041, 0.9959, 0.269], ["Ge", 0.2459, 0.2541, 0.269], ["Ge", 0.0041, 0.4959, 0.269], ["Ge", 0.2459, 0.7541, 0.269], ["Ge", 0.5041, 0.9959, 0.269], ["Ge", 0.7459, 0.2541, 0.269], ["Ge", 0.5041, 0.4959, 0.269], ["Ge", 0.7459, 0.7541, 0.269], ["Ge", 0.125, 0.375, 0.2232], ["Sn", 0.375, 0.125, 0.2232], ["Ge", 0.125, 0.875, 0.2232], ["Sn", 0.375, 0.625, 0.2232], ["Ge", 0.625, 0.375, 0.2232], ["Sn", 0.875, 0.125, 0.2232], ["Ge", 0.625, 0.875, 0.2232], ["Sn", 0.875, 0.625, 0.2232], ["Ge", 0.0041, 0.2541, 0.1774], ["Ge", 0.2459, 0.9959, 0.1774], ["Ge", 0.0041, 0.7541, 0.1774], ["Ge", 0.2459, 0.4959, 0.1774], ["Ge", 0.5041, 0.2541, 0.1774], ["Ge", 0.7459, 0.9959, 0.1774], ["Ge", 0.5041, 0.7541, 0.1774], ["Ge", 0.7459, 0.4959, 0.1774], ["Ge", 0.125, 0.125, 0.1345], ["Ge", 0.375, 0.375, 0.1345], ["Ge", 0.125, 0.625, 0.1345], ["Ge", 0.375, 0.875, 0.1345], ["Ge", 0.625, 0.125, 0.1345], ["Ge", 0.875, 0.375, 0.1345], ["Ge", 0.625, 0.625, 0.1345], ["Ge", 0.875, 0.875, 0.1345], ["Ge", 0.9951, 0.0061, 0.0924], ["Ge", 0.2501, 0.2546, 0.0879], ["Ge", 0.0044, 0.4944, 0.0895], ["Ge", 0.2471, 0.7579, 0.0913], ["Ge", 0.5009, 0.9997, 0.0898], ["Ge", 0.741, 0.2589, 0.0889], ["Ge", 0.5002, 0.4996, 0.0917], ["Ge", 0.7497, 0.7509, 0.0905], ["Ge", 0.1281, 0.3799, 0.0416], ["Sn", 0.3892, 0.136, 0.0386], ["Ge", 0.1238, 0.8896, 0.0506], ["Sn", 0.3828, 0.6358, 0.0448], ["Ge", 0.6141, 0.3824, 0.0438], ["Sn", 0.8735, 0.1339, 0.0427], ["Ge", 0.6264, 0.8767, 0.048], ["Sn", 0.8722, 0.6172, 0.0422], ["Ge", 0.0247, 0.2418, 0.9957], ["Ge", 0.2225, 0.0244, 0.0016], ["Ge", 0.0224, 0.7517, 0.0073], ["Ge", 0.2355, 0.5282, 0.9988], ["Ge", 0.4896, 0.2901, 0.988], ["Ge", 0.7489, 0.9854, 0.0015], ["Ge", 0.5348, 0.7451, 0.9982], ["Ge", 0.7173, 0.5146, 0.9963], ["Al", 0.9082, 0.3391, 0.5199], ["O", 0.7538, 0.2977, 0.531], ["Al", 0.4315, 0.7918, 0.8209], ["O", 0.0614, 0.796, 0.7981], ["O", 0.1262, 0.3218, 0.6144], ["O", 0.9806, 0.1334, 0.8628], ["O", 0.2148, 0.2977, 0.7861], ["O", 0.1215, 0.9448, 0.8853], ["Al", 0.262, 0.4234, 0.6056], ["Al", 0.1671, 0.4994, 0.5103], ["O", 0.8676, 0.3399, 0.4629], ["Al", 0.1049, 0.1184, 0.722], ["Al", 0.1715, 0.2812, 0.6641], ["Al", 0.3879, 0.4869, 0.9269], ["Al", 0.7849, 0.3901, 0.9053], ["O", 0.7623, 0.0652, 0.5388], ["O", 0.8318, 0.8666, 0.9826], ["Al", 0.4752, 0.8465, 0.6754], ["Al", 0.0763, 0.312, 0.7627], ["Al", 0.8408, 0.1531, 0.6399], ["O", 0.6833, 0.1678, 0.7354], ["O", 0.741, 0.8615, 0.4995], ["P", 0.9435, 0.849, 0.7903], ["O", 0.7782, 0.2314, 0.907], ["O", 0.0082, 0.5389, 0.6443], ["O", 0.7665, 0.5074, 0.5487], ["O", 0.6988, 0.2768, 0.6701], ["O", 0.8984, 0.8511, 0.8857], ["Al", 0.9199, 0.1708, 0.9115], ["O", 0.6961, 0.7198, 0.8882], ["O", 0.058, 0.4797, 0.9548], ["O", 0.0192, 0.8795, 0.6336], ["Al", 0.6692, 0.1746, 0.5233], ["Al", 0.8686, 0.4668, 0.7542], ["O", 0.6007, 0.0944, 0.8065], ["P", 0.0409, 0.4793, 0.9094], ["O", 0.2138, 0.9926, 0.6103], ["O", 0.9709, 0.2009, 0.5402], ["O", 0.6919, 0.6983, 0.5643], ["O", 0.3254, 0.5266, 0.5153], ["O", 0.7097, 0.8538, 0.612], ["Al", 0.9402, 0.1281, 0.8102], ["O", 0.4908, 0.9365, 0.8305], ["P", 0.7622, 0.2416, 0.709], ["O", 0.8497, 0.7746, 0.8097], ["Al", 0.3797, 0.6816, 0.6073], ["O", 0.1344, 0.1406, 0.4639], ["P", 0.9311, 0.6168, 0.6727], ["P", 0.2374, 0.8937, 0.5784], ["Al", 0.7799, 0.8012, 0.8574], ["O", 0.8023, 0.3437, 0.7339], ["O", 0.1285, 0.1327, 0.9851], ["O", 0.7636, 0.5074, 0.7916], ["Al", 0.0223, 0.5311, 0.5893], ["P", 0.6694, 0.4491, 0.8172], ["Al", 0.3463, 0.0051, 0.8288], ["O", 0.3663, 0.5367, 0.7331], ["O", 0.37, 0.9474, 0.6749], ["Al", 0.9806, 0.9801, 0.8732], ["O", 0.1227, 0.4109, 0.8804], ["P", 0.6038, 0.0108, 0.8414], ["Al", 0.4692, 0.5631, 0.8581], ["Al", 0.7896, 0.6097, 0.5961], ["O", 0.2457, 0.1145, 0.7438], ["O", 0.6587, 0.1596, 0.4673], ["O", 0.3573, 0.1415, 0.8053], ["O", 0.0923, 0.6065, 0.8952], ["O", 0.4408, 0.7276, 0.7064], ["O", 0.4427, 0.6959, 0.7803], ["O", 0.0218, 0.4391, 0.4969], ["Al", 0.0832, 0.0198, 0.642], ["Al", 0.9121, 0.8787, 0.9385], ["Al", 0.4761, 0.2399, 0.5874], ["O", 0.0002, 0.7173, 0.6906], ["O", 0.479, 0.9899, 0.4854], ["O", 0.229, 0.6315, 0.8239], ["Al", 0.9174, 0.0539, 0.5349], ["O", 0.4773, 0.3568, 0.4836], ["Al", 0.6519, 0.1509, 0.9234], ["Al", 0.7392, 0.9142, 0.5512], ["Al", 0.2015, 0.7496, 0.7943], ["O", 0.5977, 0.3258, 0.5977], ["O", 0.2979, 0.8664, 0.811], ["O", 0.7476, 0.6385, 0.4728], ["O", 0.9239, 0.8759, 0.7464], ["O", 0.2332, 0.3449, 0.4926], ["O", 0.2741, 0.5732, 0.9459], ["O", 0.7032, 0.9274, 0.8414], ["O", 0.2478, 0.7896, 0.9098], ["Al", 0.745, 0.3748, 0.5804], ["O", 0.5881, 0.0718, 0.8821], ["O", 0.9178, 0.4608, 0.8948], ["Al", 0.2023, 0.5301, 0.8596], ["O", 0.8941, 0.917, 0.5625], ["Al", 0.3652, 0.3801, 0.5182], ["O", 0.9475, 0.6655, 0.5778], ["O", 0.7281, 0.483, 0.6216], ["O", 0.9862, 0.1228, 0.6204], ["O", 0.3885, 0.3932, 0.9688], ["O", 0.6327, 0.6354, 0.9798], ["O", 0.1421, 0.6088, 0.4715], ["O", 0.9973, 0.4277, 0.7756], ["Al", 0.5648, 0.7025, 0.9112], ["O", 0.1508, 0.6665, 0.9934], ["O", 0.3346, 0.9443, 0.5521], ["O", 0.9325, 0.0252, 0.9261], ["O", 0.2534, 0.7188, 0.7449], ["O", 0.6231, 0.3397, 0.797], ["Al", 0.6848, 0.2061, 0.7872], ["O", 0.9486, 0.9679, 0.8163], ["O", 0.9693, 0.9924, 0.4902], ["O", 0.4155, 0.1442, 0.6199], ["O", 0.4623, 0.6981, 0.5613], ["O", 0.0307, 0.7881, 0.9525], ["O", 0.3624, 0.3381, 0.5699], ["O", 0.5168, 0.5535, 0.911], ["O", 0.833, 0.6653, 0.6459], ["O", 0.5278, 0.1497, 0.545], ["O", 0.7409, 0.4379, 0.9523], ["O", 0.5804, 0.9117, 0.5573], ["P", 0.375, 0.6666, 0.7401], ["O", 0.4683, 0.7151, 0.8638], ["O", 0.2912, 0.37, 0.6635], ["Al", 0.6256, 0.3947, 0.6474], ["O", 0.5462, 0.578, 0.4973], ["O", 0.8148, 0.1976, 0.8095], ["O", 0.9497, 0.4065, 0.5691], ["P", 0.3038, 0.2114, 0.7686], ["Al", 0.9648, 0.8669, 0.6905], ["O", 0.3339, 0.5487, 0.6171], ["O", 0.3444, 0.4844, 0.8732], ["O", 0.4929, 0.7623, 0.6308], ["O", 0.5205, 0.4297, 0.68], ["O", 0.6108, 0.9146, 0.6773], ["O", 0.504, 0.7926, 0.9488], ["O", 0.095, 0.2753, 0.7099], ["Al", 0.4139, 0.6485, 0.5151], ["O", 0.3405, 0.7524, 0.4871], ["O", 0.2457, 0.9653, 0.9513], ["O", 0.0301, 0.1621, 0.7695], ["O", 0.2708, 0.7855, 0.6015], ["O", 0.709, 0.4242, 0.8609], ["Al", 0.9917, 0.8181, 0.585], ["O", 0.8376, 0.2698, 0.6072], ["O", 0.8839, 0.5472, 0.7087], ["Al", 0.4726, 0.0009, 0.5378], ["O", 0.5644, 0.5294, 0.8201], ["Al", 0.393, 0.4069, 0.7036], ["O", 0.9794, 0.2662, 0.9458], ["Al", 0.6872, 0.605, 0.5202], ["Al", 0.9905, 0.2648, 0.5919], ["P", 0.2349, 0.9214, 0.9072], ["O", 0.8224, 0.9004, 0.6767], ["Al", 0.1582, 0.6891, 0.937], ["O", 0.866, 0.1715, 0.6929], ["Al", 0.324, 0.0599, 0.6468], ["O", 0.5525, 0.2492, 0.9421], ["O", 0.1228, 0.8676, 0.557], ["P", 0.7185, 0.9295, 0.6514], ["O", 0.0511, 0.9969, 0.696], ["O", 0.1939, 0.1297, 0.6643], ["Al", 0.5779, 0.7824, 0.5866], ["O", 0.6834, 0.0472, 0.9593], ["O", 0.386, 0.2823, 0.7415], ["O", 0.731, 0.0524, 0.6341], ["O", 0.1566, 0.5033, 0.5657], ["O", 0.325, 0.9874, 0.8819]]}, "structure_after_r2scan": {"lattice_angstrom": [[11.592, 0.0, 0.0], [0.0, 11.592, 0.0], [0.0, 0.0, 32.679]], "sites_fractional": [["Ge", 0.0313, 0.018, 0.4472], ["Ge", 0.2066, 0.2485, 0.4465], ["Ge", 0.9628, 0.4535, 0.4457], ["Ge", 0.2232, 0.7038, 0.4509], ["Ge", 0.5342, 0.033, 0.4435], ["Ge", 0.7439, 0.2438, 0.4345], ["Ge", 0.5019, 0.4726, 0.4525], ["Ge", 0.7458, 0.7654, 0.4515], ["Ge", 0.104, 0.3673, 0.3971], ["Sn", 0.375, 0.1462, 0.4049], ["Ge", 0.1362, 0.8678, 0.4074], ["Sn", 0.3697, 0.6037, 0.4028], ["Ge", 0.6303, 0.3867, 0.3991], ["Sn", 0.8794, 0.1041, 0.3969], ["Ge", 0.6208, 0.8712, 0.4013], ["Sn", 0.8844, 0.6382, 0.407], ["Ge", 0.9948, 0.2452, 0.3515], ["Ge", 0.2524, 0.9977, 0.3589], ["Ge", 0.0133, 0.7586, 0.3566], ["Ge", 0.2382, 0.4875, 0.3542], ["Ge", 0.5052, 0.2621, 0.3549], ["Ge", 0.7389, 0.9852, 0.3531], ["Ge", 0.4958, 0.7472, 0.3565], ["Ge", 0.7556, 0.5093, 0.3562], ["Ge", 0.125, 0.125, 0.3119], ["Ge", 0.375, 0.375, 0.3119], ["Ge", 0.125, 0.625, 0.3119], ["Ge", 0.375, 0.875, 0.3119], ["Ge", 0.625, 0.125, 0.3119], ["Ge", 0.875, 0.375, 0.3119], ["Ge", 0.625, 0.625, 0.3119], ["Ge", 0.875, 0.875, 0.3119], ["Ge", 0.0041, 0.9959, 0.269], ["Ge", 0.2459, 0.2541, 0.269], ["Ge", 0.0041, 0.4959, 0.269], ["Ge", 0.2459, 0.7541, 0.269], ["Ge", 0.5041, 0.9959, 0.269], ["Ge", 0.7459, 0.2541, 0.269], ["Ge", 0.5041, 0.4959, 0.269], ["Ge", 0.7459, 0.7541, 0.269], ["Ge", 0.125, 0.375, 0.2232], ["Sn", 0.375, 0.125, 0.2232], ["Ge", 0.125, 0.875, 0.2232], ["Sn", 0.375, 0.625, 0.2232], ["Ge", 0.625, 0.375, 0.2232], ["Sn", 0.875, 0.125, 0.2232], ["Ge", 0.625, 0.875, 0.2232], ["Sn", 0.875, 0.625, 0.2232], ["Ge", 0.0041, 0.2541, 0.1774], ["Ge", 0.2459, 0.9959, 0.1774], ["Ge", 0.0041, 0.7541, 0.1774], ["Ge", 0.2459, 0.4959, 0.1774], ["Ge", 0.5041, 0.2541, 0.1774], ["Ge", 0.7459, 0.9959, 0.1774], ["Ge", 0.5041, 0.7541, 0.1774], ["Ge", 0.7459, 0.4959, 0.1774], ["Ge", 0.125, 0.125, 0.1345], ["Ge", 0.375, 0.375, 0.1345], ["Ge", 0.125, 0.625, 0.1345], ["Ge", 0.375, 0.875, 0.1345], ["Ge", 0.625, 0.125, 0.1345], ["Ge", 0.875, 0.375, 0.1345], ["Ge", 0.625, 0.625, 0.1345], ["Ge", 0.875, 0.875, 0.1345], ["Ge", 0.9946, 0.0063, 0.0923], ["Ge", 0.2514, 0.2512, 0.0881], ["Ge", 0.004, 0.4938, 0.0908], ["Ge", 0.2466, 0.7571, 0.0917], ["Ge", 0.5017, 0.9973, 0.0906], ["Ge", 0.7421, 0.2563, 0.0898], ["Ge", 0.5011, 0.4975, 0.0925], ["Ge", 0.7497, 0.7485, 0.0914], ["Ge", 0.123, 0.3747, 0.0437], ["Sn", 0.3847, 0.124, 0.0382], ["Ge", 0.1173, 0.8826, 0.0507], ["Sn", 0.382, 0.632, 0.0458], ["Ge", 0.6127, 0.3752, 0.0458], ["Sn", 0.869, 0.1306, 0.0416], ["Ge", 0.6239, 0.8706, 0.0493], ["Sn", 0.8671, 0.6098, 0.043], ["Ge", 0.0245, 0.2377, 0.9971], ["Ge", 0.2165, 0.011, 0.0015], ["Ge", 0.012, 0.746, 0.0092], ["Ge", 0.2275, 0.5254, 0.0042], ["Ge", 0.4923, 0.2764, 0.9912], ["Ge", 0.7472, 0.9757, 0.0029], ["Ge", 0.5337, 0.7368, 0.0001], ["Ge", 0.7132, 0.5039, 0.9983], ["Al", 0.8879, 0.327, 0.5192], ["O", 0.7329, 0.2876, 0.5306], ["Al", 0.4171, 0.7723, 0.8227], ["O", 0.0451, 0.7681, 0.8008], ["O", 0.0982, 0.3064, 0.6142], ["O", 0.9724, 0.1128, 0.8623], ["O", 0.1907, 0.2761, 0.7867], ["O", 0.1066, 0.9056, 0.8809], ["Al", 0.2391, 0.4115, 0.6054], ["Al", 0.1492, 0.4891, 0.5106], ["O", 0.8506, 0.3327, 0.4631], ["Al", 0.0804, 0.1017, 0.7205], ["Al", 0.1455, 0.2667, 0.6635], ["Al", 0.3794, 0.4715, 0.9317], ["Al", 0.7757, 0.374, 0.9074], ["O", 0.7401, 0.0525, 0.5354], ["O", 0.8367, 0.8571, 0.9874], ["Al", 0.4483, 0.834, 0.6775], ["Al", 0.0534, 0.2947, 0.7626], ["Al", 0.8158, 0.131, 0.6383], ["O", 0.6685, 0.1478, 0.7354], ["O", 0.7159, 0.8523, 0.4928], ["P", 0.9302, 0.8253, 0.7916], ["O", 0.7798, 0.2153, 0.9111], ["O", 0.982, 0.5207, 0.6442], ["O", 0.7349, 0.4993, 0.5497], ["O", 0.6788, 0.2709, 0.6733], ["O", 0.8777, 0.8395, 0.888], ["Al", 0.9223, 0.1541, 0.9123], ["O", 0.6829, 0.7016, 0.8893], ["O", 0.0408, 0.4681, 0.959], ["O", 0.9893, 0.8629, 0.6328], ["Al", 0.6477, 0.1653, 0.5224], ["Al", 0.85, 0.4489, 0.7546], ["O", 0.5772, 0.0713, 0.8054], ["P", 0.0293, 0.4649, 0.9135], ["O", 0.1894, 0.9744, 0.6106], ["O", 0.9478, 0.1889, 0.5396], ["O", 0.6771, 0.6988, 0.5626], ["O", 0.3061, 0.518, 0.5173], ["O", 0.6786, 0.8282, 0.6202], ["Al", 0.9231, 0.1044, 0.8104], ["O", 0.4726, 0.9185, 0.8351], ["P", 0.7459, 0.2247, 0.7094], ["O", 0.834, 0.7546, 0.8113], ["Al", 0.3577, 0.6694, 0.6073], ["O", 0.1245, 0.1306, 0.4643], ["P", 0.906, 0.599, 0.6726], ["P", 0.2131, 0.8801, 0.5769], ["Al", 0.7637, 0.785, 0.8584], ["O", 0.7942, 0.3176, 0.7371], ["O", 0.146, 0.1448, 0.0018], ["O", 0.7455, 0.4844, 0.7929], ["Al", 0.9975, 0.5154, 0.5892], ["P", 0.6546, 0.4243, 0.8193], ["Al", 0.3286, 0.9861, 0.8301], ["O", 0.3504, 0.5178, 0.7345], ["O", 0.3428, 0.9347, 0.6757], ["Al", 0.9687, 0.9597, 0.8732], ["O", 0.1122, 0.3943, 0.8856], ["P", 0.5876, 0.9935, 0.8419], ["Al", 0.4562, 0.5439, 0.8616], ["Al", 0.7649, 0.5984, 0.5959], ["O", 0.2195, 0.0945, 0.7436], ["O", 0.6406, 0.1523, 0.4663], ["O", 0.3338, 0.1197, 0.8047], ["O", 0.0842, 0.5907, 0.899], ["O", 0.4181, 0.7124, 0.708], ["O", 0.4281, 0.6765, 0.7818], ["O", 0.0037, 0.4295, 0.4979], ["Al", 0.0571, 0.0016, 0.6411], ["Al", 0.9034, 0.8651, 0.9402], ["Al", 0.4535, 0.2263, 0.5875], ["O", 0.9769, 0.6986, 0.6903], ["O", 0.4657, 0.9777, 0.4857], ["O", 0.221, 0.6129, 0.8286], ["Al", 0.8953, 0.0414, 0.5344], ["O", 0.4617, 0.3535, 0.4836], ["Al", 0.6513, 0.1318, 0.9243], ["Al", 0.7155, 0.8991, 0.5436], ["Al", 0.1868, 0.7274, 0.7977], ["O", 0.5763, 0.3101, 0.5985], ["O", 0.283, 0.8458, 0.8132], ["O", 0.7312, 0.6244, 0.4725], ["O", 0.9132, 0.8521, 0.7477], ["O", 0.2177, 0.3374, 0.4921], ["O", 0.2641, 0.5573, 0.9504], ["O", 0.6851, 0.908, 0.8412], ["O", 0.2421, 0.7838, 0.9194], ["Al", 0.7243, 0.3629, 0.5803], ["O", 0.5827, 0.0608, 0.8818], ["O", 0.9077, 0.4457, 0.8974], ["Al", 0.1929, 0.511, 0.864], ["O", 0.8649, 0.9002, 0.5605], ["Al", 0.3486, 0.3722, 0.5183], ["O", 0.9245, 0.6508, 0.5778], ["O", 0.7051, 0.4701, 0.622], ["O", 0.9603, 0.1026, 0.618], ["O", 0.3903, 0.3788, 0.973], ["O", 0.6315, 0.6268, 0.9827], ["O", 0.1259, 0.5975, 0.4712], ["O", 0.9803, 0.4142, 0.7761], ["Al", 0.5522, 0.6889, 0.9124], ["O", 0.142, 0.6587, 0.9968], ["O", 0.3114, 0.934, 0.5517], ["O", 0.9359, 0.009, 0.9275], ["O", 0.235, 0.6955, 0.7483], ["O", 0.609, 0.3146, 0.7993], ["Al", 0.6676, 0.1805, 0.7875], ["O", 0.9372, 0.9452, 0.8168], ["O", 0.9542, 0.9828, 0.4904], ["O", 0.3889, 0.1291, 0.6188], ["O", 0.4474, 0.6842, 0.5628], ["O", 0.019, 0.7703, 0.9536], ["O", 0.3414, 0.3265, 0.57], ["O", 0.5056, 0.5404, 0.9145], ["O", 0.8086, 0.6496, 0.6463], ["O", 0.5064, 0.1385, 0.5446], ["O", 0.7338, 0.4246, 0.9546], ["O", 0.563, 0.9013, 0.5584], ["P", 0.3576, 0.6475, 0.742], ["O", 0.455, 0.6962, 0.8656], ["O", 0.2648, 0.3559, 0.6632], ["Al", 0.6033, 0.381, 0.6476], ["O", 0.5253, 0.576, 0.4961], ["O", 0.7916, 0.1608, 0.8132], ["O", 0.9192, 0.3934, 0.5695], ["P", 0.2788, 0.1904, 0.7683], ["Al", 0.9405, 0.8484, 0.6905], ["O", 0.31, 0.537, 0.6173], ["O", 0.3336, 0.4646, 0.8783], ["O", 0.464, 0.7553, 0.6316], ["O", 0.494, 0.4124, 0.6789], ["O", 0.5831, 0.9027, 0.6836], ["O", 0.4983, 0.7809, 0.9506], ["O", 0.072, 0.2597, 0.7099], ["Al", 0.3942, 0.6401, 0.5163], ["O", 0.3169, 0.7451, 0.4905], ["O", 0.1937, 0.9782, 0.9477], ["O", 0.0052, 0.1446, 0.7687], ["O", 0.246, 0.7682, 0.5977], ["O", 0.6984, 0.3991, 0.8627], ["Al", 0.9644, 0.8041, 0.5837], ["O", 0.8113, 0.2517, 0.6074], ["O", 0.8583, 0.5293, 0.7088], ["Al", 0.4523, 0.9887, 0.5382], ["O", 0.5491, 0.5033, 0.8238], ["Al", 0.3684, 0.3891, 0.7034], ["O", 0.9974, 0.2434, 0.9448], ["Al", 0.6658, 0.5997, 0.5195], ["Al", 0.9639, 0.2494, 0.5917], ["P", 0.2133, 0.909, 0.908], ["O", 0.7957, 0.8856, 0.6819], ["Al", 0.1487, 0.6754, 0.9405], ["O", 0.8458, 0.1545, 0.6907], ["Al", 0.2981, 0.0453, 0.6464], ["O", 0.5567, 0.229, 0.9463], ["O", 0.0966, 0.8577, 0.5561], ["P", 0.6902, 0.9109, 0.6565], ["O", 0.0269, 0.9788, 0.6951], ["O", 0.1667, 0.1145, 0.6638], ["Al", 0.5593, 0.7733, 0.5891], ["O", 0.6874, 0.0203, 0.9568], ["O", 0.3597, 0.2627, 0.741], ["O", 0.7035, 0.0319, 0.6368], ["O", 0.1326, 0.4874, 0.5662], ["O", 0.304, 0.9756, 0.8834]]}, "definitions": "The barrier for holes is the channel's valence edge less the insulator's, and that for electrons is the insulator's conduction edge less the channel's. By our own rule, the glass's valence edge passes over one filled level for every 20 anions, which in oxides usually puts it 0.2 to 0.7 eV under the highest, and with nitrogen can put it further. Its conduction edge passes over up to as many empty levels that are spread over fewer than ten atoms.", "notes_on_the_results": {"caveats": ["The channel has next to no gap in this calculation, and any that the real one has would lower the barrier for electrons."]}, "run_times": ["r²SCAN and HSE06 on the channel's crystal in our DFT code (8 atoms): 55 s on 16 vCPUs (Intel Xeon).", "melt, quench and vibrations of the glass with PET-MAD, 6 runs (119 atoms): 1,137 to 1,260 s each on 4 vCPUs (Intel Xeon).", "r²SCAN relaxation of the glass in our DFT code, 6 runs (119 atoms): 108 to 383 s each on 16 vCPUs (AMD EPYC, Intel Xeon).", "levels of the glass in our DFT code, once with HSE06 and twice with dielectric-dependent PBE0, 6 runs (119 atoms): 293 to 445 s each on 16 vCPUs (AMD EPYC).", "melt and quench of the insulator on the channel with PET-MAD, 10 runs (255 atoms): 953 to 1,675 s each on 16 vCPUs (AMD EPYC).", "r²SCAN relaxation of the stack in our DFT code, 10 runs (255 atoms): 288 to 843 s each on 16 vCPUs (AMD EPYC, Intel Xeon)."]}